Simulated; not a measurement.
{"formula": "Rh5Al6", "space_group": "Immm", "property": "surface energy and work function", "of": {"face": "(0 0 1)", "termination": "Rh, with RhAl2 at 0.10 Å beneath it as cut"}, "method": {"name": "r²SCAN on a slab", "program": "dft", "known_error": "In our r²SCAN tests, work functions were 0.2 eV too low on average and up to 0.7 (37 faces of 16 crystals), and five elements' mean surface energies within 21% of measurement; compounds' are untested."}, "notes": ["The surface stress is rough: in our test on one face of a metal, it went from 0.8 to 1.9 N/m with the mesh and the thickness.", "The cut breaks 32.7 Rh–Al (2.58 to 2.62 Å) and 16.3 Rh–Rh (2.98 Å) bonds per nm², for the two new faces together.", "The slab is bare and stoichiometric. A learned potential (PET-OMat) chose its cut and starting positions, from which r²SCAN relaxed it. A reconstruction may have been missed, and no other thickness was tried."], "values": {"surface_energy_J_per_m2": 1.83, "work_function_eV": 4.7, "tensile_surface_stress_averaged_over_directions_N_per_m": 2.9, "outer_atoms_move_out_from_slab_middle_A": {"Rh": -0.12}}, "structure": {"cell": {"a": 4.212, "b": 5.816, "c": 12.64}, "sites": [["Rh", "2a", 0, 0, 0], ["Rh", "4i", 0, 0, 0.3292], ["Rh", "4j", 0.5, 0, 0.1619], ["Al", "4h", 0, 0.2344, 0.5], ["Al", "8l", 0, 0.2576, 0.1632]], "relaxed_in": "r²SCAN", "starting_structure": "a calculated one from the Alexandria database", "slab": {"atoms": 22, "thickness_A": 12.6, "surface_cell": {"a": 4.21, "b": 5.82, "gamma": 90.0}}}, "ground_state": {"method": "r²SCAN", "program": "dft", "energy_above_hull_meV_per_atom": 24, "magnetic_order": "none"}, "run_times": {"this_property": ["The learned potential PET-OMat, first guess at the structure, which DFT may not use (11 atoms): 7 s on 4 vCPUs (Intel Xeon).", "The learned potential PET-OMat, screening and relaxations of candidate slabs, 3 runs (at most 112 atoms): from 34 s (1 face) to 3.6 min (15 faces) on 16 vCPUs, summing to 4.8 min.", "r²SCAN relaxation in a fixed cell, 3 runs (cell with vacuum, 5 steps): from 22 s (22 atoms, 45 k-points) to 29 s (22 atoms, 63 k-points) on 16 vCPUs, summing to 76 s.", "r²SCAN single point, 6 runs: from 12 s (22 atoms, 130 k-points, cell with vacuum) to 55 s (55 atoms, 50 k-points, cell with vacuum) on 16 vCPUs, summing to 3.1 min.", "Together these used 2.4 vCPU-hours.", "These runs were for 3 cuts of its faces together."]}}